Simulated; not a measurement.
{"formula": "CdInNpBr6", "space_group": "P-31c", "property": "Bader charges", "method": {"name": "r²SCAN+U (U = 1 eV on Np), with Bader's analysis of the density", "program": "our DFT code", "known_error": "In our tests on over 100 crystals, our DFT code's and VASP's mean charges of an element differed by 0.01 e in the median, and by about 0.3 e at most, in perchlorates, where our DFT code's match a calculation with all the electrons."}, "notes": ["A Bader charge is not an oxidation state: in a salt it's usually smaller, and in an alloy it also counts how the atoms share the space.", "Our own script averages the atoms' charges, and gives any maximum of the density on a bond between two like atoms of a non-metal or metalloid to those atoms.", "The values leave out spin–orbit coupling.", "The remaining notes are on the crystal's structure and ground state.", "The ground state's moments on neptunium are the spins alone, without the orbital moments that spin–orbit coupling brings. The real moments on neptunium, and their order, may be quite different, or they may vanish.", "With spin–orbit coupling a gap in r²SCAN+U is usually too narrow, so it needn't be nearer the real one than the gap without.", "r²SCAN+U can choose the wrong magnetic order, or give one to a crystal that really has none."], "caution": "The crystal's structure or ground state is in some doubt; see the notes after the results.", "structure": {"cell": {"a": 7.397, "c": 14.047}, "sites": [["Cd", "2c", "1/3", "2/3", 0.25], ["In", "2b", 0, 0, 0], ["Np", "2d", "2/3", "1/3", 0.25], ["Br", "12i", 0.0132, 0.3714, 0.1352]], "relaxed_in": "r²SCAN+U (U = 1 eV on Np)", "starting_structure": "a calculated one from the Alexandria database"}, "values": {"mean_charges_e": {"Cd": 1.1, "In": 0.79, "Np": 2.01, "Br": -0.65}, "mean_basin_volumes_Å3": {"Cd": 17.2, "In": 33.3, "Np": 22.6, "Br": 41.5}}, "ground_state": {"method": "r²SCAN+U", "program": "our DFT code", "energy_above_hull_meV_per_atom": 48, "magnetic_order": "ferromagnetic", "kind_of_order_is_decided_in_this_method": false}, "notes_on_the_results": {"notes": ["The basins leave out 3% of the cell, where the density is under 0.001 electrons per bohr³.", "The remaining notes are on the crystal's structure and ground state.", "The magnetic order is undecided, since the lowest states are too close to rank with confidence. The spins lie 7.4 Å or more apart and hardly couple, so they would be paramagnetic at all but the lowest temperatures.", "The gap depends on the order: in r²SCAN+U and on the same k-points, another state, with opposed spins and no net moment, has a gap that is 0.13 eV wider."]}, "run_times": {"this_property": ["Our DFT code, r²SCAN+U single point with Bader charges (18 atoms, 75 k-points, spin-polarised): 34 s on 16 vCPUs (Intel Xeon)."]}}